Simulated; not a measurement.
{"formula": "TlCu2SnCl8", "space_group": "P-1", "property": "orbital make-up of the electronic states", "method": {"name": "r²SCAN+U+rVV10 (U = 3 eV on Cu), with Löwdin's projections of the states", "program": "our DFT code", "known_error": "In our tests on eleven compounds of Cr to Ni, VASP's U, which acts on other orbitals than our DFT code's, gave the d states 1 to 9 points more of the valence edge, in one made the lowest empty state another band's, and moved the d states' centre up by up to 0.4 eV and the anion's p down by up to 0.6 in the five where those were compared, while another choice of orbitals often changes a share by 10 to 60% of itself."}, "notes": ["Our DFT code projects the states on free atoms' orbitals, made orthogonal by Löwdin's method, and our own script averages over energy, so counts and shares are approximate.", "A shell's centre is the mean energy of the middle 80% of its filled states, over all its element's atoms, and its marks are the means around their 10% and 90% points. Its count includes its share of the bonds, so a formally empty shell has one too.", "Energies are from the valence-band top, and states are counted down to −12 eV, or −17 for Tl 6s, Tl 6p, Sn 5s, Sn 5p and Cl 3p. A shell may have gaps between its marks, so its centre is a mean and needn't be a level. Weight in a distant band can pull a mark far out, and the centre too.", "The U lowers the filled states of the shell that it acts on and raises the empty ones, so these figures depend on its size.", "The shares of the highest filled and the lowest empty state are means over any states that are degenerate with them. Those within 0.3 eV can differ, since a flatter band nearby can outweigh that state.", "The rest of the states lies in shells that aren't named, such as most elements' outer s, or in no orbital, as between the atoms. Most metals' empty p shells aren't projected on, so their neighbours' counts and shares take in part of that weight.", "These states are calculated without spin–orbit coupling, which would split Sn 5p and Tl 6p.", "The remaining notes are on the crystal's structure and ground state.", "In our tests on five chlorides and bromides, the gap in r²SCAN with a U was up to 1.5 eV too narrow.", "r²SCAN+U+rVV10 can choose the wrong magnetic order, or give one to a crystal that really has none.", "Where Cu is beyond divalent, the gap and the moments can be false: r²SCAN with a U gave both to LaCuO₃, whose films are paramagnetic metals (Wang et al., arXiv:2504.07369, 2025)."], "caution": "The crystal's structure or ground state is in some doubt; see the notes after the results.", "values": {"filled_shells": {"Tl 6s": {"electrons_per_atom": 2.0, "centre_eV": -3.54, "lower_mark_eV": -5.1, "upper_mark_eV": -1.0}, "Tl 6p": {"electrons_per_atom": 0.7, "centre_eV": null, "lower_mark_eV": null, "upper_mark_eV": -1.6}, "Cu 3d": {"electrons_per_atom": 9.6, "centre_eV": -2.58, "lower_mark_eV": -4.3, "upper_mark_eV": -1.0}, "Sn 5s": {"electrons_per_atom": 1.1, "centre_eV": -8.91, "lower_mark_eV": -15.9, "upper_mark_eV": -6.8}, "Sn 5p": {"electrons_per_atom": 1.8, "centre_eV": null, "lower_mark_eV": null, "upper_mark_eV": -3.5}, "Cl 3p": {"electrons_per_atom": 5.4, "centre_eV": -2.8, "lower_mark_eV": -4.8, "upper_mark_eV": -1.2}}, "shares_within_0.3_eV_of_the_valence_band_top_percent": {"Cu 3d": 62, "Cl 3p": 35, "the rest": 3}, "shares_within_0.3_eV_of_the_conduction_band_bottom_percent": {"Cu 3d": 57, "Cl 3p": 38, "the rest": 3}, "shares_of_the_highest_filled_state_percent": {"Cu 3d": 58, "Cl 3p": 39, "the rest": 2}, "shares_of_the_lowest_empty_state_percent": {"Cu 3d": 58, "Cl 3p": 37, "the rest": 4}}, "structure": {"cell": {"a": 6.068, "b": 6.444, "c": 8.266, "alpha": 73.58, "beta": 80.11, "gamma": 84.67}, "sites": [["Tl", "1a", 0, 0, 0], ["Cu", "2i", 0.4778, 0.5235, 0.8164], ["Sn", "1g", 0, 0.5, 0.5], ["Cl", "2i", 0.0855, 0.5228, 0.7805], ["Cl", "2i", 0.1659, 0.8388, 0.3595], ["Cl", "2i", 0.3619, 0.2998, 0.4499], ["Cl", "2i", 0.5123, 0.7685, 0.9635]], "relaxed_in": "r²SCAN+U+rVV10 (U = 3 eV on Cu)", "starting_structure": "a calculated one from the Alexandria database"}, "ground_state": {"method": "r²SCAN+U+rVV10", "program": "our DFT code", "energy_above_hull_meV_per_atom": 47, "magnetic_order": "antiferromagnetic"}, "notes_on_the_results": {"notes": ["Part of Tl 6p lies far down, among the s bands, which pull its lower mark down to −15.5 eV, and can pull its centre too, which comes out at −5.60 eV, so neither is given as a value.", "Part of Sn 5p lies far down, among the s bands, which pull its lower mark down to −15.3 eV, and can pull its centre too, which comes out at −8.07 eV, so neither is given as a value.", "The remaining notes are on the crystal's structure and ground state.", "The electrons with a U may settle in several states, and this is the lowest that a search found in this cell."]}, "run_times": {"this_property": ["Our DFT code, r²SCAN+U+rVV10 single point with density of states (24 atoms, 60 k-points, 350-point k-mesh for the density of states, spin-polarised): 3.7 min on 16 vCPUs (AMD EPYC)."]}}